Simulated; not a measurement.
{"formula": "Zr2V3Al", "space_group": "R-3m", "property": "altermagnetism and spin splitting", "method": {"name": "r²SCAN", "program": "dft", "known_error": "Its classing of a given order agreed with a second analysis for all 137 antiferromagnets in our tests, so it is as sure as the calculated order and structure."}, "notes": ["The remaining notes are on the crystal's structure and ground state.", "r²SCAN can give a metal moments that are too large, or that the real one lacks, and can choose the wrong order."], "caution": "The crystal's structure or ground state is in some doubt; see the notes after the results.", "structure": {"cell": {"a": 5.187, "c": 13.503}, "sites": [["Zr", "6c", 0, 0, 0.3779], ["V", "9d", 0.5, 0, 0.5], ["Al", "3a", 0, 0, 0]], "relaxed_in": "r²SCAN", "starting_structure": "a calculated one from the Alexandria database"}, "values": {"is_altermagnet": false, "largest_spin_moment_within_a_sphere_μB": 1.35}, "ground_state": {"method": "r²SCAN", "program": "dft", "energy_above_hull_meV_per_atom": 64, "magnetic_order": "antiferromagnetic"}, "notes_on_the_results": {"notes": ["In the calculated order, spins are opposed in 2/3 of the V–V pairs at 2.59 Å. The real crystal's pattern can be another.", "It isn't an altermagnet, since a translation takes one spin's atoms to the other's, which makes the two spins' bands the same at every k-point. None of the orders that were searched is one.", "The remaining notes are on the crystal's structure and ground state.", "In its magnetic order, a distortion strains the crystal by up to 1.5% and shifts atoms by up to 0.09 Å, which is averaged out in the structure that is given."]}}